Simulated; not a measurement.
{"formula": "CuAuF5", "space_group": "P-1", "property": "refractive index and optical absorption", "method": {"name": "r²SCAN by independent particles, moved to HSE06's gap, without excitons, local fields, phonons or spin–orbit coupling", "program": "dft", "known_error": "We have no test on magnets, and in our tests on 54 other crystals with direct gaps over 1.2 eV, it missed the refractive index measured below the gap by 3% on average."}, "notes": ["The onsets share the error of HSE06's gap. In our tests on 44 magnetic insulators of 3d metals, HSE06 missed the measured gap, mostly an edge of absorption, by 0.7 eV on average, and was usually too wide.", "The remaining notes are on the crystal's structure and ground state.", "r²SCAN can choose the wrong magnetic order, or give one to a crystal that really has none."], "caution": "Some of these results are doubtful; see the notes after them.", "structure": {"cell": {"a": 3.718, "b": 4.99, "c": 5.493, "alpha": 89.89, "beta": 83.06, "gamma": 71.29}, "sites": [["Cu", "1a", 0, 0, 0], ["Au", "1g", 0, 0.5, 0.5], ["F", "1d", 0.5, 0, 0], ["F", "2i", 0.1414, 0.6355, 0.1828], ["F", "2i", 0.1772, 0.7735, 0.6595]], "relaxed_in": "r²SCAN", "starting_structure": "a measured one from the Crystallography Open Database"}, "values": {"refractive_index_at_long_wavelengths": 1.81, "electronic_permittivity": 3.26, "refractive_index_at_589_nm": 1.88, "refractive_index_at_589_nm_by_polarisation": {"at 40° from a": 1.63, "at 38° from b": 1.96, "at 32° from c": 2.02}, "birefringence_at_long_wavelengths": 0.323, "birefringence_at_589_nm": 0.39, "abbe_number": 13, "onset_of_direct_absorption_at_1_per_μm_eV": 3.2, "onset_above_band_gap_eV": 0.02, "onset_of_direct_absorption_at_10_per_μm_eV": 3.37, "direct_absorption_at_589_nm_per_μm": 0, "efficiency_of_an_ideal_solar_cell_0.5_μm_thick_by_direct_absorption_percent": 2.8}, "ground_state": {"method": "r²SCAN", "program": "dft", "energy_above_hull_meV_per_atom": 0, "magnetic_order": "antiferromagnetic"}, "notes_on_the_results": {"notes": ["Every transition is moved up by 2.43 eV, which makes the least direct gap 3.18 eV, as in HSE06. That is also its band gap.", "The transition across r²SCAN's least direct gap is forbidden or nearly so: its Kane energy 2|p|²/m is under 0.01 eV. No transition at that point up to 3.0 eV higher has a mean Kane energy of 1 eV.", "Some polarisation reaches 1 per μm at 3.19 eV, and at 4.31 eV all of them do, a spread of 1.12 eV.", "Up to 10 eV, the mean ε₂, smoothed, has 5 peaks, of which the lowest in energy and the most prominent are 1.3 at 3.5 eV, 3.7 at 4.9 eV, 2.2 at 8.1 eV and 3.0 at 9.4 eV.", "Sunlight (AM1.5G) offers 1.1 mA/cm² above the band gap of 3.18 eV, of which a film 500 nm thick on a mirror, with no reflection at its front, absorbs 1.1. With only the radiative loss of a perfect absorber with that gap, a film's efficiency would be 2.8%. That is as uncertain as the absorption near the edge.", "The shift exceeds the gap that it corrects, so the strength of the absorption near the edge is uncertain. Where that absorption is strong, the index is uncertain too, even at long wavelengths. In a magnet one shift for all transitions is crude, and those within an ion's own shell, which colour many such crystals, are missing. If p, d or f levels of Au form a band edge, spin–orbit coupling mixes them, which can brighten a weak or forbidden transition, though not one that parity forbids, and can shrink the spread between polarisations.", "The remaining notes are on the crystal's structure and ground state.", "Without a U, the gap in r²SCAN of a compound with moments on an open d shell can be several times too narrow."]}, "run_times": {"this_property": ["HSE06 single point with band energies (14 atoms, 48 k-points, bands at 2 k-points, spin-polarised): 2.6 min on 16 vCPUs (AMD EPYC).", "r²SCAN single point with independent-particle optics, 2 runs (14 atoms, 240 k-points, spin-polarised): 34 s (1 k-point for the optics, 19 empty bands) and 16 min (42 empty bands) on 16 vCPUs.", "Together these used 5.2 vCPU-hours."]}}